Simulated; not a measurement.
{"formula": "WMo", "space_group": "Cm", "property": "orbital make-up of the electronic states", "method": {"name": "r²SCAN, with Löwdin's projections of the states", "program": "our DFT code", "known_error": "In our tests on 61 crystals, our DFT code and VASP agreed within 0.05 eV on a centre and 1 point on a share nine times in ten, but another choice of orbitals often changes a share by 10 to 60% of itself, and typically moves a centre by 0.1 eV, or by 0.3 for an early metal's d and 0.7 for a metal's p."}, "notes": ["Our DFT code projects the states on free atoms' orbitals, made orthogonal by Löwdin's method, and our own script averages over energy, so counts and shares are approximate.", "A shell's centre is the mean energy of the middle 80% of its filled states, over all its element's atoms, and its marks are the means around their 10% and 90% points. Its count includes its share of the bonds, so a formally empty shell has one too.", "Energies are from the Fermi level, and states are counted down to −17 eV. A shell may have gaps between its marks, so its centre is a mean and needn't be a level. Weight in a distant band can pull a mark far out, and the centre too.", "Densities of states are of both spins, and are converged to about 5%, except beside narrow peaks and in dips. Those at the Fermi level are averaged over about 0.1 eV, so beside a steep edge they take in its tail.", "The rest of the states lies in shells that aren't named, such as most elements' outer s, or in no orbital, as between the atoms. Most metals' empty p shells aren't projected on, so their neighbours' counts and shares take in part of that weight.", "These states are calculated without spin–orbit coupling, which would split W 5d."], "values": {"filled_shells": {"W 5d": {"electrons_per_atom": 4.8, "centre_eV": -3.16, "lower_mark_eV": -5.2, "upper_mark_eV": -1.2}, "Mo 4d": {"electrons_per_atom": 5.2, "centre_eV": -3.08, "lower_mark_eV": -5.1, "upper_mark_eV": -1.2}}, "states_at_the_fermi_level_per_eV_per_atom": 0.44, "mean_states_per_eV_per_atom_in_ranges_from_the_fermi_level": {"−1.5 to 0 eV": 0.49, "−0.3 to 0 eV": 0.43, "0 to 0.3 eV": 0.54, "0 to 1.5 eV": 0.8}, "shares_at_the_fermi_level_percent": {"Mo 4d": 47, "W 5d": 40, "the rest": 13}, "states_at_the_fermi_level_per_eV_per_atom_of_its_element": {"W 5d": 0.35, "Mo 4d": 0.41}}, "structure": {"cell": {"a": 9.995, "b": 3.159, "c": 6.32, "beta": 108.43}, "sites": [["W", "2a", 0, 0, 0], ["W", "2a", 0.0006, 0, 0.4995], ["W", "2a", 0.3333, 0, 0.6663], ["Mo", "2a", 0.3335, 0, 0.1664], ["Mo", "2a", 0.6672, 0, 0.333], ["Mo", "2a", 0.6667, 0, 0.8332]], "relaxed_in": "r²SCAN", "starting_structure": "a calculated one from the Alexandria database"}, "ground_state": {"method": "r²SCAN", "program": "our DFT code", "energy_above_hull_meV_per_atom": 11, "magnetic_order": "none"}, "notes_on_the_results": {"notes": ["Within 1.5 eV of the Fermi level the density of states, per eV and atom and averaged over about 0.1 eV, is highest (1.15) at the upper end of that range. Within 1.5 eV of the Fermi level it is lowest (0.39) at −0.60 eV.", "The remaining notes are on the crystal's structure and ground state.", "The crystal lies 11 meV per atom above another structure of this formula, one from OQMD in space group Pm-3m."]}, "run_times": {"this_property": ["Our DFT code, r²SCAN single point with density of states (6 atoms, 864 k-points, 5,324-point k-mesh for the density of states): 64 s on 16 vCPUs (AMD EPYC)."]}}